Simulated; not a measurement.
{"formula": "C13H16N2O5", "space_group": "P-1", "property": "refractive index and optical absorption", "method": {"name": "r²SCAN+rVV10 by independent particles, moved to HSE06's gap, without excitons, local fields, phonons or spin–orbit coupling", "program": "dft", "known_error": "In our tests on three crystals of molecules or rare-gas atoms the refractive index was 6 to 9% too high, partly because their relaxed cells are denser than the measured ones."}, "notes": ["Local fields, which are strong in a molecule or a molecular ion, would lower the index most along its bonds, and can halve the birefringence, though they hardly changed a carbonate's.", "The onsets rest on HSE06's gap, which is too narrow in such crystals, and leave out excitons, which lower a real edge and so take back much of that error, or reverse it. In our two tests, that gap lay 0.3 and 0.4 eV above the measured edge of absorption.", "Coordinates of k are in the reciprocal axes of the conventional cell.", "The remaining notes are on the crystal's structure and ground state.", "In a crystal of molecules, the gap in r²SCAN+rVV10 was typically 35 to 45% narrower than by G₀W₀ in our tests."], "caution": "The crystal's structure or ground state is in some doubt; see the notes after the results.", "structure": {"cell": {"a": 7.09, "b": 8.675, "c": 11.165, "alpha": 82.03, "beta": 82.51, "gamma": 67.55}, "sites": [["C", "2i", 0.1494, 0.2872, 0.2804], ["C", "2i", 0.1895, 0.105, 0.3099], ["C", "2i", 0.1948, 1.0073, 0.2207], ["C", "2i", 0.2287, 0.2263, 0.708], ["C", "2i", 0.2423, 0.3233, 0.9069], ["C", "2i", 0.2289, 0.0276, 0.4288], ["C", "2i", 0.2618, 0.1744, 0.8417], ["C", "2i", 0.2634, 0.081, 0.6366], ["C", "2i", 0.238, 0.8352, 0.2427], ["C", "2i", 0.249, 0.7333, 0.145], ["C", "2i", 0.2655, 0.8563, 0.4551], ["C", "2i", 0.2695, 0.7655, 0.362], ["C", "2i", 0.2751, 0.7207, 0.9345], ["H", "2i", 0.0171, 0.3649, 0.336], ["H", "2i", 0.0738, 0.3187, 0.6967], ["H", "2i", 0.0851, 0.4147, 0.9099], ["H", "2i", 0.1195, 0.3263, 0.1857], ["H", "2i", 0.1518, 0.1181, 0.884], ["H", "2i", 0.1528, 0.6717, 0.9456], ["H", "2i", 0.1662, 0.0655, 0.1291], ["H", "2i", 0.1883, 0.2513, 0.4891], ["H", "2i", 0.2865, 0.2852, 0.9998], ["H", "2i", 0.2819, 0.3153, 0.2953], ["H", "2i", 0.2967, 0.7957, 0.5454], ["H", "2i", 0.2647, 0.808, 0.8537], ["H", "2i", 0.3306, 0.2907, 0.6662], ["H", "2i", 0.3406, 0.3876, 0.8595], ["H", "2i", 0.4125, 0.0753, 0.8505], ["H", "2i", 0.423, 0.617, 0.9308], ["O", "2i", 0.1945, 0.5391, 0.4576], ["O", "2i", 0.2505, 0.5912, 0.1621], ["O", "2i", 0.2578, 0.8148, 0.0351], ["O", "2i", 0.3186, 0.9356, 0.6806], ["O", "2i", 0.4963, 0.4905, 0.3641], ["N", "2i", 0.2278, 0.1274, 0.5159], ["N", "2i", 0.3236, 0.5838, 0.3953]], "relaxed_in": "r²SCAN+rVV10", "starting_structure": "a measured one from the Crystallography Open Database"}, "values": {"refractive_index_at_long_wavelengths": 1.73, "electronic_permittivity": 3.01, "refractive_index_at_589_nm": 1.78, "refractive_index_at_589_nm_by_polarisation": {"nearly perpendicular to the bc plane": 1.6, "at 41° from b": 1.81, "at 32° from c": 1.93}, "birefringence_at_long_wavelengths": 0.274, "birefringence_at_589_nm": 0.331, "abbe_number": 19, "onset_of_direct_absorption_at_1_per_μm_eV": 3.46, "onset_above_band_gap_eV": 0.0, "onset_of_direct_absorption_at_10_per_μm_eV": 4.35, "direct_absorption_at_589_nm_per_μm": 0, "efficiency_of_an_ideal_solar_cell_0.5_μm_thick_by_direct_absorption_percent": 1.1}, "ground_state": {"method": "r²SCAN+rVV10", "program": "dft", "energy_above_hull_meV_per_atom": 261, "magnetic_order": "none"}, "notes_on_the_results": {"notes": ["Every transition is moved up by 0.97 eV, which makes the least direct gap 3.45 eV, as in HSE06. That is also its band gap.", "The transition across r²SCAN+rVV10's least direct gap, at the zone-boundary point k = (0.5, 0, 0), is forbidden or nearly so: its Kane energy 2|p|²/m is under 0.01 eV. The first transition at that point whose mean Kane energy is 1 eV or more lies 0.97 eV higher.", "Some polarisation reaches 1 per μm at 3.45 eV, and each has done so by 3.97 eV. But they don't all reach it at once until 4.47 eV.", "Up to 10 eV, the mean ε₂, smoothed by 0.1 eV, has 7 peaks, of which the lowest in energy and the most prominent are 0.30 at 3.6 eV, 5.0 at 4.5 eV, 2.4 at 5.5 eV and 2.8 at 6.1 eV.", "The remaining notes are on the crystal's structure and ground state.", "Its volume ends 9% smaller and its cell's a ends 7% shorter than in the measured structure from which it began. The calculation leaves out thermal and zero-point expansion."]}, "run_times": {"this_property": ["HSE06 single point with band energies (72 atoms, 18 k-points, bands at 6 k-points): 29 s on 32 vCPUs (AMD EPYC).", "r²SCAN+rVV10 single point with independent-particle optics (72 atoms, 32 k-points, 269 bands, k·p interpolation between the k-points): 67 s on 16 vCPUs (Intel Xeon).", "r²SCAN+rVV10 single point with independent-particle optics (72 atoms, 32 k-points, 1 k-point for the optics, 91 empty bands): 45 s on 16 vCPUs (Intel Xeon).", "Together these used 45 vCPU-minutes."]}}